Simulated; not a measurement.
{"formula": "CsIn2PuI6", "space_group": "P1", "property": "orbital make-up of the electronic states", "method": {"name": "r²SCAN+U (U = 1 eV on Pu), with Löwdin's projections of the states", "program": "dft", "known_error": "We haven't tested it with a U on an f shell, and without a U another choice of orbitals often changes a share by 10 to 60% of itself, and typically moves a centre by 0.1 eV, or by 0.3 for an early metal's d and 0.7 for a metal's p."}, "notes": ["The DFT code projects the states on free atoms' orbitals, made orthogonal by Löwdin's method, and our own script averages over energy, so counts and shares are approximate.", "A shell's centre is the mean energy of the middle 80% of its filled states, over all its element's atoms, and its marks are the means around their 10% and 90% points. Its count includes its share of the bonds, so a formally empty shell has one too.", "Energies are from the valence-band top, and states are counted down to −12 eV, or −17 for Cs 5p, In 5s, In 5p, Pu 6d and I 5p. A shell may have gaps between its marks, so its centre is a mean and needn't be a level. Weight in a distant band can pull a mark far out, and the centre too.", "The U lowers the filled states of the shell that it acts on and raises the empty ones, so these figures depend on its size.", "In reality the 5f states of Pu are much changed by spin–orbit coupling and by correlation, which are left out, so their figures are only a rough guide.", "The shares of the highest filled and the lowest empty state are means over any states that are degenerate with them. Those within 0.3 eV can differ, since a flatter band nearby can outweigh that state.", "The rest of the states lies in shells that aren't named, such as most elements' outer s, or in no orbital, as between the atoms. Most metals' empty p shells aren't projected on, so their neighbours' counts and shares take in part of that weight.", "The empty d shell of Cs isn't projected on, so the other atoms' shares take in part of that weight.", "The d shell of Pu is wide enough to take in part of the neighbours' states, so its weight in the filled states can be too high.", "These states are calculated without spin–orbit coupling, which would split Cs 5p, I 5p and In 5p.", "The remaining notes are on the crystal's structure and ground state.", "r²SCAN+U can choose the wrong magnetic order, or give one to a crystal that really has none."], "caution": "The crystal's structure or ground state is in some doubt; see the notes after the results.", "structure": {"cell": {"a": 8.353, "b": 8.803, "c": 9.076, "alpha": 63.52, "beta": 63.89, "gamma": 62.49}, "sites": [["Cs", "1a", 0, 0, 0], ["In", "1a", 0.1848, 0.1827, 0.4234], ["In", "1a", 0.6944, 0.7033, 0.8713], ["Pu", "1a", 0.5036, 0.5211, 0.445], ["I", "1a", 0.1465, 0.7343, 0.6751], ["I", "1a", 0.3253, 0.5411, 0.1917], ["I", "1a", 0.4306, 0.1581, 0.6612], ["I", "1a", 0.537, 0.8989, 0.1938], ["I", "1a", 0.7595, 0.4268, 0.6628], ["I", "1a", 0.8861, 0.3677, 0.1797]], "relaxed_in": "r²SCAN+U (U = 1 eV on Pu)", "starting_structure": "a calculated one from the Alexandria database"}, "values": {"filled_shells": {"Cs 5p": {"electrons_per_atom": 6.0, "centre_eV": -8.51, "lower_mark_eV": -8.6, "upper_mark_eV": -8.5}, "In 5s": {"electrons_per_atom": 1.9, "centre_eV": -2.96, "lower_mark_eV": -4.7, "upper_mark_eV": -0.4}, "In 5p": {"electrons_per_atom": 0.9, "centre_eV": null, "lower_mark_eV": null, "upper_mark_eV": -1.5}, "Pu 6d": {"electrons_per_atom": 2.0, "centre_eV": null, "lower_mark_eV": null, "upper_mark_eV": -1.6}, "Pu 5f": {"electrons_per_atom": 5.3, "centre_eV": -1.59, "lower_mark_eV": -2.5, "upper_mark_eV": -1.0}, "I 5p": {"electrons_per_atom": 5.3, "centre_eV": -2.17, "lower_mark_eV": -3.3, "upper_mark_eV": -1.2}}, "shares_within_0.3_eV_of_the_valence_band_top_percent": {"I 5p": 49, "In 5s": 39, "Pu 6d": 4, "Pu 5f": 3, "In 5p": 3, "the rest": 1}, "shares_within_0.3_eV_of_the_conduction_band_bottom_percent": {"Pu 5f": 91, "I 5p": 7, "the rest": 1}, "shares_of_the_highest_filled_state_percent": {"I 5p": 50, "In 5s": 39, "Pu 6d": 5, "Pu 5f": 3, "In 5p": 1, "the rest": 1}, "shares_of_the_lowest_empty_state_percent": {"Pu 5f": 92, "I 5p": 6, "In 5p": 1, "the rest": 1}, "other_spins_edge_below_the_valence_band_top_eV": 0.04, "other_spins_edge_above_the_conduction_band_bottom_eV": 1.74, "top_and_bottom_have_opposite_spins": false}, "ground_state": {"method": "r²SCAN+U", "program": "dft", "energy_above_hull_meV_per_atom": 35, "magnetic_order": "ferromagnetic", "kind_of_order_is_decided_in_this_method": false}, "notes_on_the_results": {"notes": ["Part of In 5p lies far down, among the s bands, which pull its lower mark down to −12.3 eV, and can pull its centre too, which comes out at −3.70 eV, so neither is given as a value.", "Part of Pu 6d lies far down, among the s bands, which pull its lower mark down to −12.3 eV, and can pull its centre too, which comes out at −4.11 eV, so neither is given as a value.", "The highest energy at which Cs 5p holds most of the states is −8.47 eV, and the next band begins 3.55 eV above that.", "The remaining notes are on the crystal's structure and ground state.", "The crystal's relaxation began in space group R3 with 10 atoms in the primitive cell, and didn't keep that symmetry.", "The ground state's moments on plutonium are the spins alone, without the orbital moments that spin–orbit coupling brings. The real moments on plutonium, and their order, may be quite different, or they may vanish.", "The magnetic order is undecided, since the lowest states are too close to rank with confidence. The spins lie 8.4 Å or more apart and hardly couple, so they would be paramagnetic at all but the lowest temperatures.", "The electrons with a U may settle in several states, and this is the lowest that a search found in this cell. An order of f orbitals can distort a crystal far more here than it really does."]}, "run_times": {"this_property": ["r²SCAN+U single point with density of states (10 atoms, 4×4×4 k-mesh, 448-point k-mesh for the density of states, spin-polarised): 7.3 min on 16 vCPUs (Intel Xeon)."]}}